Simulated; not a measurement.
{"formula": "SrGdAgS3", "space_group": "C2/m", "property": "Bader charges", "method": {"name": "r²SCAN, with Bader's analysis of the density", "program": "our DFT code", "known_error": "In our tests on over 100 crystals, our DFT code's and VASP's mean charges of an element differed by 0.01 e in the median, and by about 0.3 e at most, in perchlorates, where our DFT code's match a calculation with all the electrons."}, "notes": ["Sites are numbered by element in the order of the structure's list, and are given only where an element's atoms differ by 0.05 e or more.", "A Bader charge is not an oxidation state: in a salt it's usually smaller, and in an alloy it also counts how the atoms share the space.", "Our own script averages the atoms' charges, and gives any maximum of the density on a bond between two like atoms of a non-metal or metalloid to those atoms.", "The remaining notes are on the crystal's structure and ground state.", "The gap in r²SCAN is typically 20 to 30% too narrow, by our tests.", "r²SCAN can choose the wrong magnetic order, or give one to a crystal that really has none."], "values": {"mean_charges_e": {"Ag": 0.36, "Sr": 1.55, "Gd": 1.93, "S": -1.28}, "charges_of_unlike_sites_e": {"S1": -1.24, "S2": -1.08, "S3": -1.36, "S4": -1.32}, "mean_basin_volumes_Å3": {"Ag": 20.7, "Sr": 19.0, "Gd": 16.5, "S": 28.5}}, "structure": {"cell": {"a": 17.426, "b": 3.998, "c": 8.376, "beta": 103.72}, "sites": [["Ag", "4i", 0.021, 0, 0.7112], ["Sr", "4i", 0.3673, 0, 0.9294], ["Gd", "4i", 0.3356, 0, 0.4124], ["S", "2a", 0, 0, 0], ["S", "2d", 0, 0.5, 0.5], ["S", "4i", 0.172, 0, 0.3599], ["S", "4i", 0.1797, 0, 0.8221]], "relaxed_in": "r²SCAN", "starting_structure": "a calculated one from the Open Quantum Materials Database"}, "ground_state": {"method": "r²SCAN", "program": "our DFT code", "energy_above_hull_meV_per_atom": 0, "magnetic_order": "antiferromagnetic"}, "run_times": {"this_property": ["Our DFT code, r²SCAN single point with Bader charges (12 atoms, 160 k-points, spin-polarised): 47 s on 16 vCPUs (AMD EPYC)."]}}